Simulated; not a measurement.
{"formula": "AgInS2", "space_group": "R-3m", "property": "band gap under pressure", "method": {"name": "r²SCAN, from cells of slightly less and more volume with the shape and atoms relaxed, at 0 K", "program": "dft", "known_error": "In our tests of r²SCAN on nine mostly stiff crystals without moments, the gap's dE/d ln V was on average 1.0 eV from the measured one and its dE/dP 7 meV per GPa, though a soft crystal's error per GPa can be many times that."}, "notes": ["The remaining notes are on the crystal's structure and ground state.", "The measured crystal that matches it was made under high pressure, and may be only metastable at normal pressure.", "A real form can lie above another if it is made at high pressure or temperature. DFT can also misrank two forms, as r²SCAN puts rutile above anatase, and hcp Co above bcc.", "r²SCAN puts Cu's and Ag's filled d levels too high, so such a compound's gap is typically 0.6 to 1.1 eV too narrow, and can close."], "caution": "Some of these results are doubtful; see the notes after them.", "structure": {"cell": {"a": 3.787, "c": 19.266}, "sites": [["Ag", "3a", 0, 0, 0], ["In", "3b", 0, 0, 0.5], ["S", "6c", 0, 0, 0.2442]], "relaxed_in": "r²SCAN", "starting_structure": "a calculated one from the Materials Project"}, "values": {"gap_slope_with_pressure_meV_per_GPa": -20.9, "gap_slope_with_log_volume_eV": 1.59, "least_direct_gap_slope_with_log_volume_eV": null, "hydrostatic_bulk_modulus_GPa": 76.0}, "measured": ["Measured on AgInS2 (chalcopyrite, I-42d): bulk modulus 54.1 GPa."], "ground_state": {"method": "r²SCAN", "program": "dft", "energy_above_hull_meV_per_atom": 44, "band_gap_eV": 0.4, "magnetic_order": "none"}, "notes_on_the_results": {"notes": ["With 2% less and more volume (steps of 0.02 in ln V), and the shape and atoms relaxed, the pressure changes by +1.60 and −1.44 GPa, which is a bulk modulus of 76.0 GPa. Each 1% of volume changes a by 0.29% and c by 0.43%.", "The r²SCAN gap changes by −30 meV when squeezed and by +34 meV when stretched, so dE/d ln V is 1.59 eV and dE/dP is −20.9 meV per GPa.", "The least direct gap changes by −17 meV when squeezed and by +25 meV when stretched. Those make no single slope. The squeezed side alone gives a dE/d ln V of 0.84 eV and the stretched side 1.26, and neither counts as a result.", "The remaining notes are on the crystal's structure and ground state.", "The crystal lies 44 meV per atom above another structure of this formula, a measured one (COD 1509402) in space group I-42d."]}, "run_times": {"this_property": ["r²SCAN relaxation in a fixed cell, 5 runs (4 atoms, 500 k-points): from 3 s (1 step) to 14 s (3 steps) on 4 vCPUs, summing to 37 s.", "r²SCAN single point with band energies, 3 runs (4 atoms, 256 k-points, bands at 37 k-points): 2 to 4 s each on 4 vCPUs, summing to 8 s.", "Together these used 3.0 vCPU-minutes."]}}